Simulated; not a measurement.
{"formula": "YSb3S6", "space_group": "P2_1/m", "property": "Seebeck coefficient against doping and temperature", "of": {"carriers": "holes"}, "method": {"name": "Boltzmann equation at a constant relaxation time, on HSE06's bands with spin–orbit coupling, as our own script fitted them to its levels and r²SCAN's", "program": "The DFT code and BoltzTraP2 26.3.1", "known_error": "In our only tests with gaps over 1 eV in r²SCAN, on three oxides and TiCoSb, whose gaps reach 2.2 eV, it fell short of all 14 measured coefficients, typically by a third. Our checks add no k-points between the lines that a note describes, so a value can occasionally be off by several times what they show, above all where many bands cross near an edge, as in a supercell."}, "notes": ["Each mass is that of one parabolic band with as many holes and the same conductivity or Seebeck coefficient.", "The values without an axis are for grains of all orientations side by side. In so low a symmetry the axes are the conductivity's principal ones, which are found anew at each doping and temperature.", "While one sign of carrier conducts, the coefficient depends on how the relaxation time changes with energy, and not on its length. The second set of values has scattering in proportion to the density of states, which in doped crystals missed measurements by more, nearly always falling short, and sometimes had the wrong sign.", "The highest power factor is sought among the dopings of 10¹⁷ to 10²¹ per cm³ that give the coefficient the carriers' own sign, and leave the Fermi level within 0.5 eV of the gap.", "Doping only moves the Fermi level in the static crystal's bands, which is crude at 10²¹ per cm³. Phonon drag and polarons are left out, and whether the crystal can be so doped or so heated isn't calculated.", "The remaining notes are on the crystal's structure and ground state.", "Without spin–orbit coupling, a narrow gap in r²SCAN+rVV10 of a compound of Sb, Te, Hg or Tl can be too wide as well as too narrow."], "structure": {"cell": {"a": 11.206, "b": 3.812, "c": 11.558, "beta": 98.69}, "sites": [["Y", "2e", 0.1843, 0.25, 0.0234], ["Sb", "2e", 0.3364, 0.25, 0.4092], ["Sb", "2e", 0.5785, 0.25, 0.1653], ["Sb", "2e", 0.9799, 0.25, 0.7054], ["S", "2e", 0.1178, 0.25, 0.4405], ["S", "2e", 0.2724, 0.25, 0.7925], ["S", "2e", 0.6259, 0.25, 0.4471], ["S", "2e", 0.6236, 0.25, 0.9643], ["S", "2e", 0.793, 0.25, 0.7915], ["S", "2e", 0.9573, 0.25, 0.1101]], "relaxed_in": "r²SCAN+rVV10", "starting_structure": "a calculated one from the Alexandria database"}, "values": {"net_doping_per_cm3": [1e+18, 1e+19, 1e+20, 1e+21], "seebeck_coefficient_microvolt_per_K": {"300 K": [550, 353, 163, 12], "600 K": [614, 416, 219, 44], "900 K": [648, 450, 252, 75]}, "seebeck_coefficient_with_scattering_by_density_of_states_microvolt_per_K": {"300 K": [516, 321, 144, 20], "600 K": [604, 406, 214, 26], "900 K": [639, 442, 244, 40]}, "seebeck_coefficient_by_axis_microvolt_per_K": {"best conducting": {"300 K": [561, 364, 174, 25], "600 K": [631, 432, 236, 52], "900 K": [665, 468, 269, 81]}, "second": {"300 K": [540, 344, 170, -36], "600 K": [614, 416, 216, 20], "900 K": [638, 440, 240, 59]}, "third": {"300 K": [540, 340, 130, null], "600 K": [570, 372, 171, 30], "900 K": [602, 404, 206, 72]}}, "conductivity_over_relaxation_time_1e18_per_ohm_m_s": {"300 K": [0.025, 0.25, 2.4, 15], "600 K": [0.022, 0.22, 2.1, 15], "900 K": [0.02, 0.2, 1.9, 15]}, "conductivity_over_relaxation_time_by_axis_1e18_per_ohm_m_s": {"best conducting": {"300 K": [0.035, 0.35, 3.5, 34], "600 K": [0.035, 0.35, 3.4, 33], "900 K": [0.034, 0.34, 3.4, 31]}, "second": {"300 K": [0.021, 0.21, 2.0, 8.4], "600 K": [0.018, 0.18, 1.8, 9.5], "900 K": [0.016, 0.16, 1.6, 9.8]}, "third": {"300 K": [0.018, 0.18, 1.6, null], "600 K": [0.013, 0.12, 1.1, 3.3], "900 K": [0.0091, 0.09, 0.82, 3.7]}}, "undoped_seebeck_coefficient_microvolt_per_K": {"900 K": -293}, "undoped_seebeck_coefficient_with_scattering_by_density_of_states_microvolt_per_K": {"900 K": -546}, "undoped_seebeck_coefficient_by_axis_microvolt_per_K": {"best conducting": {"900 K": -307}, "second": {"900 K": -529}, "third": {"900 K": 368}}, "undoped_conductivity_over_relaxation_time_1e18_per_ohm_m_s": {"900 K": 0.00071}, "undoped_conductivity_over_relaxation_time_by_axis_1e18_per_ohm_m_s": {"best conducting": {"900 K": 0.0012}, "second": {"900 K": 0.00062}, "third": {"900 K": 0.00025}}, "undoped_carriers_of_each_sign_per_cm3": {"900 K": 1.2e+16}, "fermi_level_below_the_valence_band_top_eV": {"300 K": [-0.1, -0.04, 0.03, 0.27], "600 K": [-0.26, -0.14, -0.01, 0.26], "900 K": [-0.43, -0.25, -0.06, 0.25]}, "conductivity_mass_in_electron_masses": {"300 K": [1.1, 1.1, 1.2, 1.9], "600 K": [1.3, 1.3, 1.3, 1.8], "900 K": [1.4, 1.4, 1.5, 1.9]}, "seebeck_mass_in_electron_masses": {"300 K": [1.6, 1.5, 1.5, 0.38], "600 K": [1.3, 1.3, 1.2, 0.74], "900 K": [1.1, 1.1, 1.1, 0.87]}, "highest_power_factor_over_relaxation_time_1e10_W_per_m_K2_s": {"300 K": 6.2, "600 K": 11, "900 K": 14}, "doping_at_that_power_factor_per_cm3": {"300 K": 1e+20, "600 K": 2e+20, "900 K": 2e+20}, "seebeck_coefficient_at_that_power_factor_microvolt_per_K": {"300 K": 166, "600 K": 180, "900 K": 180}, "gap_of_these_bands_eV": 1.49}, "ground_state": {"method": "r²SCAN+rVV10", "program": "dft", "energy_above_hull_meV_per_atom": 4, "magnetic_order": "none"}, "notes_on_the_results": {"notes": ["The bands are r²SCAN's, corrected by a fit to HSE06's own levels at 36 k-points. Near the edges the fit misses a point that is left out of it by about 4 meV, on average.", "The bands have a gap of 1.49 eV, against a gap of 1.08 eV in r²SCAN with spin–orbit coupling.", "Within 0.3 eV of their top, the valence bands have maxima at a point near k = (0.17, 0, 0.22) (2 valleys). Here k is in the reciprocal axes of the conventional cell. Valleys with a barrier of under 15 meV between them count as one. Where two bands cross, the interpolation can make the crossing look like a valley.", "The sums count the calculated bands' states within 1.2 eV of the band edges, with BoltzTraP2's limit on the Fermi function's argument (fd._FD_XMAX) set to 60. For the second set, our script finds the mean squared velocity at each energy in bins of 0.005 meV, on up to eight randomly shifted k-meshes.", "BoltzTraP2 interpolated the bands from 366 k-points that symmetry leaves distinct, and misses further points near the edges by about 1 meV. The crystal's lattice planes lie up to 11.4 Å apart, so each k-point near a band edge was put on a line of 12 across the zone, at right angles to those planes. As a check, the sums were repeated with lines of half as many, and with a Fourier series that is smoother from one line to the next, each time with other random shifts. That changes the given tables of Seebeck coefficients and conductivities by 4% or less, with a coefficient's size taken as at least 86 μV/K and at most 500. Any that it changes by over 5%, or doesn't give, is null, as is an axis's coefficient wherever its conductivity is. So is any mass or power factor that rests on one, or itself changes by over 10%, or whose best doping isn't settled.", "The undoped values hang on the gap, and the coefficient above all on the assumption that electrons and holes have the same relaxation time. At 900 K they hold only for a perfect crystal, since a real one's defects can outnumber so few carriers. At 300 and 600 K so few carriers cross the gap that they aren't given."]}, "run_times": {"this_property": ["r²SCAN single point (20 atoms, 20 k-points): 13 s on 4 vCPUs (AMD EPYC).", "r²SCAN single point (20 atoms, 90 k-points): 14 s on 16 vCPUs (AMD EPYC).", "r²SCAN single point with band energies, 3 runs (20 atoms, 20 k-points): from 9 s (bands at 33 k-points) to 18 s (bands at 71 k-points) on 16 vCPUs (AMD EPYC), summing to 39 s.", "r²SCAN single point with band energies, 2 runs (20 atoms, 20 k-points): 15 s (bands at 11 k-points) and 16 s (bands at 7 k-points) on 4 vCPUs (AMD EPYC).", "r²SCAN+SOC single point with band energies, 7 runs (20 atoms, 20 k-points): from 11 s (bands at 6 k-points) to 61 s (bands at 81 k-points) on 16 vCPUs (AMD EPYC), summing to 3.1 min.", "Gaussian-process model of a hybrid's correction to the bands, 3 runs: 2 s each on 4 vCPUs (AMD EPYC), summing to 6 s.", "HSE06+SOC single point with band energies, 5 runs (20 atoms, 15 k-points, bands at 6 k-points, light settings): 82 s to 5.0 min each on 32 vCPUs, summing to 15 min.", "r²SCAN+SOC single point with band energies, 3 runs (20 atoms, 20 k-points): from 58 s (bands at 65 k-points) to 2.6 min (bands at 66 k-points) on 16 vCPUs (Intel Xeon), summing to 5.4 min.", "BoltzTraP2, band interpolation and Boltzmann transport, 3 runs (20 atoms, 13 bands): from 12 s to 12 s (both of those: 366 irreducible k-points) on 4 vCPUs (AMD EPYC), summing to 36 s.", "BoltzTraP2, band interpolation and search for valleys (20 atoms, 13 bands, 175 irreducible k-points): 3 s on 4 vCPUs (AMD EPYC).", "Together these used 11 vCPU-hours."]}}